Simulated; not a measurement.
{"formula": "WNi3Rh2", "space_group": "Cmmm", "property": "relaxed structure and formation energy", "method": {"name": "r²SCAN", "program": "dft", "known_error": "On magnetic metals in our tests, it missed measured formation enthalpies by 0.08 eV per atom and volumes by 2% on average. Its competing phases and elements may have used any of our builds. Put on one zero, their energies agreed within 0.13 meV per atom in nine of ten, but about one magnetic run in fifty ended in another state."}, "notes": ["A learned potential took the relaxation's first steps, and DFT finished it. No distortion of lower symmetry was looked for, except any that an order of spins or orbitals brings, so the crystal may be unstable against one.", "The values with spin–orbit coupling rest on a further run, with no atom moved and the spins started along c. All the others leave it out.", "The hull is built from a list of measured and predicted phases of these elements, in the same method. Most of those were relaxed by a learned potential and then loosely by DFT, which in a few left the potential's cell as it was.", "In our tests the cohesive energies of 22 transition metals missed by 0.4 eV per atom on average, and a compound carries its elements' errors in proportion.", "The states at the Fermi level are averaged over about 0.1 eV.", "A label such as Ni1 counts that element's sites, in the structure's order.", "The formation energy is relative to bcc W, ferromagnetic fcc Ni and fcc Rh.", "Our list of phases has no other structure of this formula, so none was compared."], "caution": "Some of these results are doubtful; see the notes after them.", "structure": {"cell": {"a": 3.679, "b": 11, "c": 3.692}, "sites": [["W", "2a", 0, 0, 0], ["Ni", "2c", 0.5, 0, 0.5], ["Ni", "4j", 0, 0.1654, 0.5], ["Rh", "4i", 0, 0.3398, 0]], "relaxed_in": "r²SCAN", "before_relaxation": {"source": "a calculated one from the Alexandria database", "space_group": "Cmmm", "cell": {"a": 3.721, "b": 11.138, "c": 3.734}, "sites": [["W", "2a", 0, 0, 0], ["Ni", "2c", 0.5, 0, 0.5], ["Ni", "4j", 0, 0.1651, 0.5], ["Rh", "4i", 0, 0.3397, 0]]}}, "values": {"formation_energy_eV_per_atom": -0.07, "energy_above_hull_meV_per_atom": 82, "cohesive_energy_eV_per_atom": 5.54, "band_gap_eV": 0.0, "states_at_fermi_level_per_eV_per_atom": 0.74, "unenhanced_sommerfeld_coefficient_mJ_per_K2_per_mol_of_atoms": 1.74, "density_g_per_cm3": 12.57, "volume_Å3_per_atom": 12.45, "magnetic_order": "ferromagnetic", "kind_of_order_is_decided_in_this_method": false, "net_moment_μB_per_formula_unit": 0.35, "formation_energy_with_spin_orbit_eV_per_atom": -0.066, "band_gap_with_spin_orbit_eV": 0.0, "dimensions_of_bonding": 3, "is_polar": false, "nearest_neighbours_Å": {"Ni–Rh": 2.55, "W–Rh": 2.55, "Ni–Ni": 2.59}, "neighbours": {"W": "4 Rh at 2.55 Å and 8 Ni (4 at 2.59 and 4 at 2.61 Å) [cuboctahedron]", "Ni1": "4 Rh at 2.55 Å, 4 Ni at 2.59 Å and 4 W at 2.61 Å [cuboctahedron]", "Ni2": "4 Ni (2 at 2.59 and 2 at 2.62 Å), 2 W at 2.59 Å and 6 Rh (4 at 2.61 and 2 at 2.66 Å) [cuboctahedron]", "Rh": "2 W at 2.55 Å, 8 Ni (2 at 2.55, 4 at 2.61 and 2 at 2.66 Å) and 2 Rh at 2.70 Å [cuboctahedron]"}, "shortest_distances_of_other_pairs_Å": {"W–W": 3.68}, "lowest_mixture_of_other_formulas": [{"formula": "WNiRh2", "space_group": "Pmmn", "share_of_atoms": 0.667, "formation_energy_eV_per_atom": -0.228, "structure_is_from": "Alexandria"}, {"formula": "Ni", "share_of_atoms": 0.333}], "energy_above_that_mixture_meV_per_atom": 82}, "notes_on_the_results": {"notes": ["The magnetic order is undecided, since the lowest states are too close to rank with confidence. DFT often gives a metal weak moments that the real one lacks, so this one's may not be real.", "Its states at the Fermi level have no value with spin–orbit coupling, since the ground state and the further runs with it and without it don't all have the same net moment, which may or may not be the coupling's doing."]}, "run_times": {"relaxation_and_ground_state": ["The learned potential PET-OMat, first guess at the structure, which DFT may not use (6 atoms): 7 s on 4 vCPUs (AMD EPYC).", "r²SCAN single point, 8 runs: from 10 s (6 atoms, 576 k-points, light settings) to 56 s (12 atoms, 288 k-points, spin-polarised, light settings) on 4 vCPUs (Intel Xeon), summing to 4.2 min.", "r²SCAN single point, 2 runs (12 atoms, 288 k-points, spin-polarised, light settings): 15 to 21 s each on 16 vCPUs (Intel Xeon).", "r²SCAN relaxation, 2 runs (6 atoms): 12 s (480 k-points, spin-polarised, 6 steps) and 21 s (1,200 k-points, 5 steps) on 16 vCPUs.", "r²SCAN single point with band energies (6 atoms, 1,200 k-points, bands at 447 k-points, spin-polarised): 11 s on 16 vCPUs (AMD EPYC).", "r²SCAN single point with density of states (6 atoms, 288 k-points, 2,304-point k-mesh for the density of states, spin-polarised): 10 s on 16 vCPUs (Intel Xeon).", "r²SCAN+SOC single point with density of states (6 atoms, 288 k-points, 2,304-point k-mesh for the density of states): 30 s on 16 vCPUs (Intel Xeon).", "Together these used 49 vCPU-minutes."]}}